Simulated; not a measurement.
{"formula": "Ni8Si", "space_group": "I4/mmm", "property": "optical response and colour of a metal", "method": {"name": "r²SCAN", "program": "dft", "known_error": "In our tests on 21 metals, its reflectance near 633 nm missed the measured one by 4 percentage points in the median, but by 19 to 28 in copper, TiN and AuAl₂, and in an earlier test by 38 in VN."}, "notes": ["The spectrum is that of independent particles, without local fields or spin–orbit coupling. The free electrons' damping isn't calculated, but taken as 0.1 eV. The transitions between bands are smeared by 0.1 eV, and their lifetimes, which would smooth peaks and dips, are left out.", "A reflectance is a flat surface's at normal incidence, and the colour is that of its mirror reflection in daylight. They and ε are means over polarisations. The film is free-standing and has that mean ε, and the sunlight is AM1.5G. The sphere is far smaller than the wavelength, and a value for a range is a mean over photon energy.", "These are the figures of the magnetic order that is given, and can change much with that order. The plasma energy and colour can be far off if the moments are false.", "The lowest plasmon is taken as the first energy at which ε₁ rises through zero with an ε₂ under 2, or under 5 if that zero is sharp. The strongest peak of energy loss can lie far higher. Over 8 eV ε₁ often grazes zero, so the plasmon can be many eV wide, and another zero could have counted. Its energy hasn't been tested against measurement.", "The remaining notes are on the crystal's structure and ground state.", "r²SCAN can give a metal moments that are too large, or that the real one lacks, and can choose the wrong order."], "structure": {"cell": {"a": 7.351, "c": 3.488}, "sites": [["Ni", "8h", 0.3357, 0.3357, 0], ["Ni", "8i", 0.3322, 0, 0], ["Si", "2a", 0, 0, 0]], "relaxed_in": "r²SCAN", "starting_structure": "a calculated one from the Alexandria database"}, "values": {"unscreened_plasma_energy_of_free_electrons_eV": 5.48, "least_unscreened_plasma_energy_over_polarisations_eV": 5.36, "polarisation_of_plasmon_and_onset": "none, as they are those of the mean ε", "lowest_plasmon_eV": 17.24, "interband_onset_eV": null, "reflectance_percent": {"450 nm": 62, "550 nm": 66, "633 nm": 66, "650 nm": 67}, "permittivity_at_633_nm": {"ε1": -11, "ε2": 21}, "interband_ε2": {"0.5 eV": 83, "0.75 eV": 55, "1 eV": 39, "1.25 eV": 37, "1.5 eV": 30, "2 eV": 21, "3 eV": 11, "5 eV": 5.5}, "plasmonic_quality_−ε1/ε2_at_633_nm": 0.53, "colour_CIELAB": {"L*": 85, "a*": -1, "b*": 3, "C*": 3}, "sunlight_absorbed_by_an_opaque_piece_percent": 30, "daylight_through_a_10_nm_film_percent": 21, "width_of_hyperbolic_range_eV": 0.0, "absorption_of_a_small_sphere_in_water_um2_per_um3": {"400 to 700 nm": 16, "700 to 1350 nm": 3.7}, "mean_interband_ε2_from_800_to_2500_nm": 45}, "ground_state": {"method": "r²SCAN", "program": "dft", "energy_above_hull_meV_per_atom": 27, "magnetic_order": "ferromagnetic"}, "notes_on_the_results": {"notes": ["The DFT code found the electrons' ground state again for the spectrum, with its own PAW datasets, at the structure that an earlier build had relaxed. The spectrum's ε₁ includes, at each photon energy, the part from the empty bands above those that are summed, and from the atoms' cores where their datasets allow that.", "The free electrons' plasma energy is 5.48 eV (5.4 across c and 5.7 along c). The mean ε₁ first rises through zero at 4.71 eV, but with an ε₂ of 4.8 that is too damped to count as a plasmon. With such a loss a zero counts only if its width is under a fifth of its energy, and this one's width is 2.21 eV. The lowest zero that is sharp, or has little loss, is the plasmon at 17.24 eV.", "Up to 8 eV, the mean ε₂ of the transitions between bands has a local peak of 6.9 at 6.1 eV. It is already over 1 at 0.3 eV, the lowest energy that is looked at, so no onset is given. A clear window, in which it stays under 1 just above the plasmon, is looked for only where the plasmon lies under 5 eV.", "At 633 nm, depending on the polarisation, it reflects 67% across c and 65% along c, a contrast of 2 points.", "Between 0.5 and 5 eV, a small sphere of it in water absorbs with its most prominent peak at 4.22 eV, where its cross-section for each volume is 81 μm² per μm³ and ε is −2.3 + 5.1i for the polarisation that absorbs most. The sphere's plasmon needs ε₁ near −3.5 and a small ε₂.", "From 5.98 eV to 6.20 eV, ε₁ is negative for one polarisation and positive for another, and that is the widest of several such stretches. But to count as hyperbolic it has to be larger in size than ε₂ in both, and no such range is 0.05 eV wide. Within that stretch it comes nearest at 6.12 eV, where ε is −0.38 + 6.9i across c and 0.15 + 7.0i along c.", "ε₁ only grazes zero at the plasmon of 17.24 eV, so a small change in ε₁ would remove that crossing. From 16.26 eV, where it turns negative, up to the plasmon, it stays within 0.04 of zero."]}, "run_times": {"this_property": ["r²SCAN single point with independent-particle optics (9 atoms, 1,296 k-points, 75 empty bands, k·p interpolation between 324 of the k-points, spin-polarised): 2.6 min on 16 vCPUs (Intel Xeon)."]}}